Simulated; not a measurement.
{"formula": "Ag2CrF5", "space_group": "Immm", "property": "lattice thermal conductivity", "of": {"temperature_K": 600}, "method": {"name": "the phonons' Boltzmann equation with three-phonon, four-phonon and isotope scattering but none by spins, and wave-like tunnelling between branches, on forces from r²SCAN+U", "program": "The DFT code, phono3py 4.13 and FourPhonon 1.3, with our own scripts for the force constants", "known_error": "In our tests near 300 K, some in PBEsol, crystals that were too anharmonic for this method or had imaginary modes came out at 0.3 to 4 times the measured value."}, "notes": ["The crystal is taken as perfectly ordered, and any mixing of its elements on one kind of site, as in a solid solution, would usually lower the conductivity, and greatly if their masses differ widely.", "An element's sites are numbered in the order in which the structure lists them.", "Wavevectors q are in the reciprocal axes of the conventional cell.", "The remaining notes are on the crystal's structure and ground state.", "In our tests on five chlorides and bromides, the gap in r²SCAN with a U was up to 1.5 eV too narrow. We have tested no fluoride, whose gap may be several eV too narrow.", "r²SCAN+U can choose the wrong magnetic order, or give one to a crystal that really has none."], "caution": "Some of these results are doubtful; see the notes after them.", "structure": {"cell": {"a": 3.854, "b": 5.616, "c": 10.031}, "sites": [["Ag", "4i", 0, 0, 0.3532], ["Cr", "2a", 0, 0, 0], ["F", "2b", 0, 0.5, 0.5], ["F", "8l", 0, 0.2393, 0.1342]], "relaxed_in": "r²SCAN+U (U = 1 eV on Cr)", "starting_structure": "a calculated one from the Alexandria database"}, "values": {"conductivity_W_per_m_K": null}, "ground_state": {"method": "r²SCAN+U", "program": "dft", "energy_above_hull_meV_per_atom": 0, "magnetic_order": "antiferromagnetic"}, "notes_on_the_results": {"notes": ["The conductivity isn't settled, since at 600 K the calculated widths of its phonons are on average 23.5% of their frequencies, counting none as over 100%, and we trust this perturbation theory only up to 8%. Without four-phonon scattering, whose calculated rates are unsure once they are so high, the mean width would be 13.7%. The fitted force constants give no imaginary phonon.", "The solution itself came to 1.03 W/(m K), as a mean over directions. That and the figures below may be far off, and count as no values. In our tests, crystals that were too anharmonic mostly came out at 0.4 to 0.9 times their measured conductivities, but CuI at 4 times. The force constants were fitted to the forces in 68 randomly displaced supercells, without the long-range forces of Born charges, which couldn't be calculated.", "By direction, the solution came to 1.41 W/(m K) along a, 0.96 along b and 0.74 along c.", "The forces are those of the antiferromagnetic state that was calculated, at 0 K. Its spins then have less symmetry than the crystal, so the fit averages the force constants over their domains, and misses the harmonic forces by 2.7%. Heat that the spins carry is left out, and so is their scattering of phonons. That scattering would lower the lattice's part, above all where the spins are disordered. In our test at 300 K, MnF₂, MnO and MnTe, and NiO and Fe₂O₃ with a U, came out at 0.7 to 1.4 times their measured conductivities, but Cr₂O₃ at 3.4 times.", "The heat capacity is 2.93 MJ/(m³ K). In displacements as large as classical thermal motion's, the cubic forces are 29% of the harmonic ones. The strongest bonds set that figure, which says little of a loosely held atom. Over all the modes, most of which carry little heat, the phonons' widths are on average 23.5% of their frequencies, and would be 13.7% without four-phonon scattering. Four-phonon collisions make 35% of the scattering of those that carry the heat.", "Half of the heat is carried by phonons below 69 cm⁻¹, and nine tenths below 442, in a spectrum that reaches 620. Half is carried by free paths of over 0.64 nm, in modes that hold 5.7% of the heat capacity. Half is carried by phonons that are faster than 2.1 km/s, and half by those that live longer than 0.33 ps. These medians follow whichever modes still carry the heat, so more scattering can raise them.", "By frequency, in steps of 100 cm⁻¹ from zero, the shares of the heat are 58, 13, 8, 9, 4 and 8%, with 1% above 600. By branch, counted from the lowest at each wavevector, the first 6 carry 18, 15, 17, 2, 2 and 4%, and the other 18 together 42%.", "These are the 8 modes with the largest shares of the heat on this mesh of 1,350 wavevectors, each with its number of equivalent wavevectors, its frequency, speed and lifetime, and their joint share: branch 3 at q = (1/15, 0, 1/5), ×4, 38 cm⁻¹, 4.8 km/s, 3.6 ps, 2.6%; branch 3 at q = (1/15, 0, 0), ×2, 34 cm⁻¹, 5.5 km/s, 3.8 ps, 1.9%; branch 3 at q = (1/15, 1/9, 1/5), ×8, 45 cm⁻¹, 4.4 km/s, 1.4 ps, 1.6%; branch 2 at q = (0, 0, 1/5), ×2, 12 cm⁻¹, 1.7 km/s, 27 ps, 1.6%; branch 3 at q = (0, 1/9, 0), ×2, 28 cm⁻¹, 4.0 km/s, 4.8 ps, 1.5%; branch 1 at q = (1/15, 0, 0), ×2, 9 cm⁻¹, 1.6 km/s, 29 ps, 1.3%; branch 3 at q = (1/15, 1/9, 0), ×4, 42 cm⁻¹, 4.9 km/s, 1.6 ps, 1.2%; branch 3 at q = (0, 1/9, 1/5), ×4, 34 cm⁻¹, 3.4 km/s, 2.6 ps, 1.0%. The modes nearest Γ also stand for the longer waves that the mesh misses, so their shares, and those of the lowest frequencies, depend on the mesh. The four-phonon rates are sampled at random, so the lifetime and share of a mode that is scattered mostly that way can be far off.", "It would be 36% higher without four-phonon scattering, the same with one isotope of each element, and 1% lower by relaxation times, which treat every collision as resisting the flow. Tunnelling between modes gives 46% of it, or 0.47 W/(m K), which is left out of the shares of the heat above. Our own correction for the longest sound waves, which phono3py's mesh samples poorly, gives 4% of the conductivity. In grains of 100 nm, whose walls scatter every phonon, it is 1.01 W/(m K), or 98% as much. That includes 0.47 W/(m K) of tunnelling, which was calculated again with the walls' scattering added to the modes' widths. Of the heat in those grains, tunnelling aside, half is carried below 77 cm⁻¹ and nine tenths below 451, and the lowest three branches carry 48%. With tunnelling, the conductivity within such a grain is 1.37 W/(m K) along a, 0.94 along b and 0.72 along c. Tunnelling isn't calculated again for the mean values without four-phonon scattering and with one isotope of each element, but is held at 0.47 W/(m K).", "By the fitted force constants, the lowest optical mode at Γ is 75 cm⁻¹, moving the atoms mostly along a, with 91% of its kinetic energy on Ag; and the lowest mode of the waves that double the cell, at q = (1/2, 0, 1/2), is 17 cm⁻¹, with 50% of its kinetic energy on Ag and 50% on F (28% on F1 and 22% on F2). Under 40 cm⁻¹ the fit can be off by tens of cm⁻¹, and can hide a weak instability. A mode can be low because its atoms are heavy, so these shares needn't show which atom is held most loosely.", "At 600 K its phonons are strongly damped. Heat then also shifts their frequencies, which is left out, and can change the value by a third or more.", "A separate calculation of its harmonic spectrum, by frozen waves, found no imaginary mode at its own wavevectors.", "The remaining notes are on the crystal's structure and ground state.", "The crystal's relaxation began in space group C2/c with 16 atoms in the primitive cell, and ended within 0.03 Å of the higher symmetry of space group Immm."]}, "run_times": {"this_property": ["Drawing of randomly displaced supercells: 2 s on 4 vCPUs (AMD EPYC).", "r²SCAN+U single point, 72 runs (spin-polarised): from 14 s (48 atoms, 2×2×2 k-mesh) to 70 s (80 atoms, 12 k-points) on 16 vCPUs (AMD EPYC), summing to 40 min.", "PBEsol+U single point (16 atoms, 48 k-points, spin-polarised): 17 s on 4 vCPUs (AMD EPYC).", "PBEsol+U relaxation, 2 runs (16 atoms, spin-polarised): 23 s (200 k-points, 2 steps) and 25 s (48 k-points, 13 steps) on 16 vCPUs (AMD EPYC).", "PBEsol+U single point with band energies, 2 runs (16 atoms, 200 k-points, spin-polarised): 19 s (bands at 23 k-points) and 29 s (bands at 154 k-points) on 16 vCPUs (AMD EPYC).", "PBEsol+U DFPT permittivity and Born charges with their ground state (16 atoms, 108 k-points, further k-points of its own for the field's response, spin-polarised): 2.3 min on 16 vCPUs (AMD EPYC).", "phono3py and FourPhonon, phonon Boltzmann transport with three-phonon scattering and randomly sampled four-phonon processes, after a fit of force constants to given forces (8 atoms, 1,350 three-phonon q-points): 9.9 min on 16 vCPUs (AMD EPYC).", "Together these used 14 vCPU-hours."]}}